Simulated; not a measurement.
{"formula": "Cs2CuBr2Cl2", "space_group": "Cmce", "property": "magnetic ground state among collinear orders", "method": {"name": "r²SCAN+rVV10", "program": "dft", "known_error": "On insulators without a U in our tests, it told rightly whether a magnet has a net moment or is an antiferromagnet in 124 of 135, missed measured ordered moments by 0.4 μB on average, and gave an order to 9 of 22 that really have none. Its competing phases and elements may have used any of our builds. Put on one zero, their energies agreed within 0.13 meV per atom in nine of ten, but about one magnetic run in fifty ended in another state."}, "notes": ["The moments are spins alone, and a site's is that within a sphere whose radius is about 0.4 of its atom's shortest bond.", "Without a U, the gap in r²SCAN+rVV10 of a compound with moments on an open d shell can be several times too narrow."], "caution": "Some of these results are doubtful; see the notes after them.", "values": {"magnetic_order": "ferromagnetic", "kind_of_order_is_decided_in_this_method": false, "net_moment_μB_per_formula_unit": 1.0, "magnetisation_T": 0.051, "site_moments_μB": {"Cu": 0.54, "Br": 0.09, "Cl": 0.08}, "list_of_orders": [{"order": "spins opposed in none of the Cu–Cu pairs at 5.22 Å, none at 7.39 Å and all at 9.18 Å", "energy_meV_per_magnetic_atom": -0.2}, {"order": "parallel spins", "energy_meV_per_magnetic_atom": 0}, {"order": "spins opposed in half of the Cu–Cu pairs at 5.22 Å, half at 7.39 Å and half at 9.18 Å", "energy_meV_per_magnetic_atom": 5.2}, {"order": "spins opposed in half of the Cu–Cu pairs at 5.22 Å, half at 7.39 Å and all at 9.18 Å", "energy_meV_per_magnetic_atom": 5.2}, {"order": "spins opposed in all of the Cu–Cu pairs at 5.22 Å, none at 7.39 Å and all at 9.18 Å", "energy_meV_per_magnetic_atom": 12.9}]}, "structure": {"cell": {"a": 16.803, "b": 7.388, "c": 7.388}, "sites": [["Cs", "8d", 0.364, 0, 0], ["Cu", "4a", 0, 0, 0], ["Br", "8d", 0.1493, 0, 0], ["Cl", "8f", 0, 0.2161, 0.2161]], "relaxed_in": "r²SCAN+rVV10", "starting_structure": "a calculated one, made by putting other elements into a structure from the Materials Project or the Crystallography Open Database and relaxing it with the learned potential PET-OMat"}, "ground_state": {"method": "r²SCAN+rVV10", "program": "dft", "energy_above_hull_meV_per_atom": 0}, "notes_on_the_results": {"notes": ["By their coarse meshes of k-points, the list's energies can be several meV off.", "The magnetic order is undecided, since the lowest states are too close to rank with confidence. One of them has opposed spins and no net moment, and the values are for another. The pairs that Cl bridges at over 140° are Cu–Cl–Cu at 5.22 Å (180°).", "No state is clearly lower than this one, of those found from nine collinear starts. The list's distances and energies, per Cu, are from rougher runs with fewer k-points, on the structure relaxed from parallel spins. With the full k-points, and relaxed only where that promised a gain, the best other state lies 0.2 meV per Cu lower. That is so slight that parallel spins are shown by convention. The list leaves out further states, from +5.2 up."]}}